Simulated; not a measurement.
{"formula": "Ba2BN2F", "space_group": "Pnma", "property": "point defect", "of": {"defect": "O on N's site", "site": ["N", "4c", 0.3111, 0.25, 0.7397]}, "method": {"name": "r²SCAN supercell at one k-point, searched from several starting structures in PBEsol, corrected for its size, and set against HSE06's band edges", "program": "VASP 6.6.1, with our DFT code for the band edges and the permittivity, and pydefect 0.10.1 for the correction"}, "notes": ["Charges from +1 to −1 were calculated, in a supercell of 72 atoms whose images lie 10.5 Å apart. There, at one mean-value k-point, away from Γ, VASP relaxed eleven defect structures with PBEsol, and then, with r²SCAN, the best at each charge that the defect held. A relaxation stops, often at its first step in the second functional, once it is predicted to gain under 4 meV more in the first or 8 meV in the second, and that gain is counted. One that runs out of steps may have up to 50 meV left. The size correction (after Kumagai and Oba) uses a static permittivity of 12.8 to 13.0 by axis. Of two sites it is on the one that is lowest at a charge of +1, by 0.21 eV in PBEsol. Its other charges were started only there, and on another site its levels may differ.", "The remaining notes are on the crystal's structure and ground state.", "The gap in r²SCAN is typically 20 to 30% too narrow, by our tests."], "caution": "Some of these results are doubtful; see the notes after them.", "structure": {"cell": {"a": 10.607, "b": 4.192, "c": 10.536}, "sites": [["Ba", "4c", 0.0287, 0.25, 0.1654], ["Ba", "4c", 0.1777, 0.25, 0.5144], ["B", "4c", 0.2226, 0.25, 0.8299], ["N", "4c", 0.1422, 0.25, 0.9293], ["N", "4c", 0.3111, 0.25, 0.7397], ["F", "4c", 0.4495, 0.25, 0.0949]], "relaxed_in": "r²SCAN", "starting_structure": "a guess, made by putting other elements into another crystal's structure, and relaxing or resizing it with learned potentials"}, "values": {"host_band_gap_eV": 3.69, "stable_charges": null, "transition_levels": [{"charges": "+1/0", "above_valence_band_eV": null, "below_conduction_band_eV": null}, {"charges": "0/-1", "above_valence_band_eV": null, "below_conduction_band_eV": null}], "formation_energy_with_fermi_level_at_valence_band_top_eV": {"+1": -1.73, "0": null, "-1": 4.42}, "formation_energy_with_fermi_level_in_mid_gap_eV": null, "growth_for_these_energies": {"favours_the_defect": "most", "chemical_potentials_from_elements_at_0_K_eV": {"O": -5.4, "N": -2.4}, "in_equilibrium_with": ["solid BaF₂ from the Materials Project", "solid BaB₆ from the Materials Project", "solid BaO from the Materials Project", "solid BaBON (structure by analogy)"]}, "unpaired_electrons": {"+1": 0, "0": 1, "-1": 0}}, "ground_state": {"method": "r²SCAN", "program": "our DFT code", "energy_above_hull_meV_per_atom": 0, "magnetic_order": "none"}, "notes_on_the_results": {"notes": ["Aligned by the mean electrostatic potential, HSE06's valence-band top lies 0.48 eV below r²SCAN's, and its conduction-band bottom 0.32 eV above r²SCAN's, whose gap is 2.89 eV with the supercell's settings. Unless it is said below, a deep level stays put while those edges move, so its depth changes by that edge's shift.", "The charges' crossing (+1/−1) lies 3.08 eV above the valence-band top.", "At a charge of +1, it has 1 B at 1.30 Å, where N had 1 B at 1.34 Å. At a charge of −1, it has 1 B at 1.42 Å, where N had 1 B at 1.34 Å, and lies 0.4 Å off the site. At a charge of 0 the defect has the localised electron. 25% of its orbital is on one N, with 25% on one B, 17% on one O and 11% on one Ba, up to 4.3 Å away. The N's bond to B, of 1.31 Å, lengthens by 0.06 Å, and its 5 bonds to Ba, of 2.91 to 3.04 Å, shorten by between 0.01 and 0.16 Å. At one B, the angle between its two bonds closes from 176° to 141°.", "The following capture's numbers are only for information, and aren't settled, since the energy of one of its two charges isn't. At a charge of 0 the defect can capture a hole from the valence-band top, which frees 2.59 eV. The atoms then move, by 5.3 amu^½ Å in mass-weighted distance, and give 1.68 eV to phonons, so the emission peaks at 0.91 eV. Of that relaxation, 0.32 eV is the correction for the cell's size, mostly for the ions' polarisation beyond it. The motion and its forces are only those within the cell. By the forces that set off that motion, the phonons' mean energy is 79 meV, and so the Huang–Rhys factor is 21. That makes the band 0.86 eV wide at half its height in the cold, and 0.90 eV at 300 K. The two states' parabolas cross 0.12 eV up, which is the classical barrier to capture without light. Any error in HSE06's gap passes into these energies.", "At a charge of 0 the electron is loosely trapped. In our tests such ones came out up to 1.1 eV deeper than in HSE06, so that charge's energy and levels aren't settled. That charge may be the lowest in mid-gap, so the energy there isn't settled.", "These numbers aren't settled, and are only for information. The charges that came out stable are +1, 0 and −1. With the Fermi level at the valence-band top, the formation energy came out at 0.86 eV at a charge of 0. A localised carrier's energy is from an orbital of the distorted cell without it, and moves with its band edge from r²SCAN to HSE06. Counted from the valence-band top, the runs put the level (+1/0) at 2.59 eV and the level (0/−1) at 3.56 eV. In mid-gap the formation energy came out at 0.12 eV.", "F₂, N₂ and O₂ are taken as no richer than at 1000 K and 1 bar, and all else is at 0 K. With the Fermi level less than 1.73 eV above the valence-band top its energy is below zero, so it would form until it had pushed the Fermi level back.", "Only the nearest neighbours are listed, so longer bonds may be left out. HSE06 often makes so wide a gap too narrow, by a few tenths of an eV or, in the widest, by over 2 eV, so levels may lie further from one edge or both than is given, and one just inside the true gap may be missed. The edges' error also passes into the formation energies of charged states, and of those with a shallow or localised carrier."], "on_the_method": {"known_error": "Twenty donors' levels were 0.15 eV from measured ones on average, but the seven deeper than 0.1 eV were 0.4 off and the worst 1.4; formation energies were 0.5 eV off for Schottky and Frenkel pairs, nearly all in halides, and a like calculation of neutral oxygen vacancies was 0.8 eV off."}}, "run_times": {"this_property": ["Our DFT code, r²SCAN single point (24 atoms, 24 k-points): 17 s on 4 vCPUs (AMD EPYC).", "Our DFT code, HSE06 single point with band energies (24 atoms, 32 k-points, bands at 1 k-point): 1.7 min on 32 vCPUs (AMD EPYC).", "Our DFT code, r²SCAN single point with band energies (24 atoms, 63 k-points, bands at 4 k-points): 26 s on 4 vCPUs (AMD EPYC).", "Our DFT code, r²SCAN DFPT Γ-point phonons, permittivity and Born charges with their ground state (24 atoms, 32 k-points, further k-points of its own for the field's response): 66 s on 16 vCPUs (AMD EPYC).", "pydefect, finite-size charge corrections, 16 runs: 2 to 7 s each on 4 vCPUs (AMD EPYC), summing to 46 s.", "Its runs, timed or not, include those on the perfect crystal, and any on an element, but not those behind its hull of competing phases."]}}